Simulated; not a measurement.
{"formula": "Ca2MnPtO6", "space_group": "C2/m", "property": "band gap", "method": {"name": "HSE06, without phonons or spin–orbit coupling, but for the values that name the coupling", "program": "dft", "known_error": "In our tests on 44 magnetic insulators of 3d metals, HSE06 missed the measured gap, mostly an edge of absorption, by 0.7 eV on average, and was usually too wide."}, "notes": ["Whether the gap is direct is judged in the zone of the magnetic cell, which is twice as large as the crystal's primitive cell and folds its bands.", "HSE06 can hold up moments and open a false gap in a compound that is really a metal, as many with one d electron or a mixed valence are.", "That is with the moments along c, and is only an estimate, since a magnet's band edges may be other states in the two methods.", "The remaining notes are on the crystal's structure and ground state.", "r²SCAN+U can choose the wrong magnetic order, or give one to a crystal that really has none."], "caution": "The crystal's structure or ground state is in some doubt; see the notes after the results.", "values": {"band_gap_eV": 1.53, "gap_type": "indirect", "least_direct_gap_eV": 1.61, "band_gap_with_spin_orbit_eV": 1.51, "sizes_of_the_largest_moments_within_atomic_spheres_μB": {"Mn": 2.66}}, "structure": {"cell": {"a": 9.286, "b": 5.345, "c": 5.46, "beta": 125.33}, "sites": [["Ca", "4i", 0.2506, 0, 0.7642], ["Mn", "2a", 0, 0, 0], ["Pt", "2d", 0, 0.5, 0.5], ["O", "4i", 0.2419, 0, 0.3399], ["O", "8j", 0.0576, 0.2462, 0.8159]], "relaxed_in": "r²SCAN+U (U = 1.7 eV on Mn)", "starting_structure": "a calculated one from the Alexandria database"}, "ground_state": {"method": "r²SCAN+U", "program": "dft", "energy_above_hull_meV_per_atom": 69, "band_gap_eV": 0.58, "band_gap_with_spin_orbit_eV": 0.56, "magnetic_order": "antiferromagnetic", "kind_of_order_is_decided_in_this_method": false}, "notes_on_the_results": {"notes": ["The gap with spin–orbit coupling is HSE06's, less the 0.02 eV that the coupling takes from the gap in r²SCAN+U on this structure.", "The remaining notes are on the crystal's structure and ground state.", "The magnetic order is undecided, since the lowest states are too close to rank with confidence.", "The gap depends on the order: in r²SCAN+U and on the same k-points, another state, with a net moment of 3.0 μB per formula unit, has a gap that is 0.17 eV narrower."]}, "run_times": {"this_property": ["HSE06 single point with band energies (20 atoms, 32 k-points, bands at 4 k-points, spin-polarised): 56 s on 16 vCPUs (AMD EPYC)."]}}